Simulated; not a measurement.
{"formula": "Co4B2S6O25", "space_group": "P-1", "property": "magnetic ground state among collinear orders", "method": {"name": "r²SCAN+U (U = 2.3 eV on Co)", "program": "dft", "known_error": "On oxides and halides with a U in our tests, it told rightly whether a magnet has a net moment or is an antiferromagnet in 158 of 184, missed measured ordered moments by 0.3 μB on average, and gave an order to 10 of 11 that really have none. Its competing phases and elements may have used any of our builds. Put on one zero, their energies agreed within 0.13 meV per atom in nine of ten, but about one magnetic run in fifty ended in another state."}, "notes": ["The moments are spins alone, and a site's is that within a sphere whose radius is about 0.4 of its atom's shortest bond.", "A label such as Co1 counts that element's sites, in the structure's order.", "The crystal's structure is within 0.1 Å of space group P-3.", "In our tests on oxides, the gap in r²SCAN with a U missed measured ones by 0.5 eV on average, and was about as often too wide as too narrow.", "With a U, an order of the d orbitals can distort a crystal far more than it really does."], "caution": "Some of these results are doubtful; see the notes after them.", "values": {"magnetic_order": "ferrimagnetic", "kind_of_order_is_decided_in_this_method": true, "net_moment_μB_per_formula_unit": 0.0, "site_moments_μB": {"Co1": 2.64, "Co2": -2.63}, "list_of_orders": [{"order": "spins opposed in none of the Co1–Co2 pairs at 3.01 Å, all at 4.58 Å, all of the Co1–Co1 pairs at 4.67 Å and none at 4.72 Å", "energy_meV_per_magnetic_atom": -1.1}, {"order": "spins opposed in none of the Co1–Co2 pairs at 3.01 Å, all at 4.58 Å, none of the Co1–Co1 pairs at 4.67 Å and none at 4.72 Å", "energy_meV_per_magnetic_atom": -1.1}, {"order": "spins opposed in none of the Co1–Co2 pairs at 3.01 Å, all at 4.58 Å, none of the Co1–Co1 pairs at 4.67 Å and all at 4.72 Å", "energy_meV_per_magnetic_atom": -1.1}, {"order": "spins opposed in all of the Co1–Co2 pairs at 3.01 Å, all at 4.58 Å, all of the Co1–Co1 pairs at 4.67 Å and none at 4.72 Å", "energy_meV_per_magnetic_atom": -0.9}, {"order": "the ground state's order (spins opposed in all of the Co1–Co2 pairs at 3.01 Å, all at 4.58 Å, none of the Co1–Co1 pairs at 4.67 Å and none at 4.72 Å)", "energy_meV_per_magnetic_atom": -0.7}, {"order": "parallel spins", "energy_meV_per_magnetic_atom": 0}]}, "structure": {"cell": {"a": 7.583, "b": 7.963, "c": 8.014, "alpha": 60.22, "beta": 89.96, "gamma": 89.93}, "sites": [["Co", "2i", 0.0493, 0.6663, 0.6654], ["Co", "2i", 0.4459, 0.6665, 0.6652], ["B", "2i", 0.1779, 0.9993, 0.9997], ["S", "2i", 0.2514, 0.0421, 0.3087], ["S", "2i", 0.2514, 0.3081, 0.6486], ["S", "2i", 0.2511, 0.6458, 0.0411], ["O", "1a", 0, 0, 0], ["O", "2i", 0.0902, 0.5785, 0.1552], ["O", "2i", 0.0911, 0.1577, 0.2618], ["O", "2i", 0.0908, 0.2601, 0.5814], ["O", "2i", 0.2478, 0.5142, 0.6015], ["O", "2i", 0.248, 0.6001, 0.882], ["O", "2i", 0.2478, 0.8813, 0.5123], ["O", "2i", 0.2591, 0.1927, 0.8658], ["O", "2i", 0.2586, 0.8645, 0.9404], ["O", "2i", 0.2596, 0.9405, 0.1917], ["O", "2i", 0.4114, 0.155, 0.2712], ["O", "2i", 0.4123, 0.2693, 0.575], ["O", "2i", 0.4117, 0.5718, 0.1532]], "relaxed_in": "r²SCAN+U (U = 2.3 eV on Co)", "starting_structure": "a calculated one from the Open Quantum Materials Database"}, "ground_state": {"method": "r²SCAN+U", "program": "dft", "energy_above_hull_meV_per_atom": 0}, "notes_on_the_results": {"notes": ["By their coarse meshes of k-points, the list's energies can be several meV off.", "The crystal's relaxation began in space group P-3 with 37 atoms in the primitive cell, and didn't keep that symmetry.", "Its opposed Co moments are equal, as in an antiferromagnet, and it counts as ferrimagnetic only because no symmetry relates their sites. Spins are opposed in all of the Co1–Co2 pairs at 3.01 Å.", "No state is clearly lower than this one, of those found from 35 collinear starts. The list's distances and energies, per Co, are from rougher runs with fewer k-points, on the structure relaxed from parallel spins. With the two compared states relaxed and with the full k-points, this state lies 0.7 meV per Co below parallel spins. The list leaves out further states, from −1.1 up.", "The electrons with a U may settle in several states, and this is the lowest that a search found in this cell. The orbitals with a U have less symmetry than the starting structure, and the atoms were free to follow. A run that starts from free atoms' orbitals, with high parallel spins, ends instead in another insulating state. That lies 8 meV per atom above the lowest state that a search of the orbitals finds, with both on a starting guess that a learned potential had relaxed and DFT hadn't."]}}